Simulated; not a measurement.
{"formula": "Ba2NCl", "space_group": "R-3m", "property": "dielectric response", "method": {"name": "r²SCAN perturbation theory for the field, and r²SCAN+rVV10 finite displacements for the vibrations, at 0 K", "program": "dft", "known_error": "In our tests against measurements, in r²SCAN, electronic permittivities of main-group and closed-shell compounds were typically 4% too high (65 crystals), and static ones from 20 to 40 were 16% off (20, mostly measured at room temperature)."}, "notes": ["In our tests on crystals that have gaps under 1.5 eV and no Pb or Bi, the electronic permittivity was up to 40% off.", "The indices and the reflectance, at normal incidence, hold well below the gap and above the vibrations, and the polarisability is by Clausius and Mossotti's relation. A single permittivity is a mean over directions, and the single index and the reflectance follow from the mean electronic permittivity. The principal indices are listed lowest first, and the birefringence is their spread.", "Tensors have x along a and y in the plane of a and b, and a Born tensor is that of the atom at its site's listed position, with a row for each direction of the field.", "The listed frequencies are harmonic, at Γ and transverse, with each degenerate set given once. Stability away from Γ wasn't calculated.", "The remaining notes are on the crystal's structure and ground state.", "The gap in r²SCAN+rVV10 is typically 20 to 30% too narrow, by our tests."], "caution": "Some of these results are doubtful; see the notes after them.", "values": {"static_permittivity": 34.9, "electronic_permittivity": 4.73, "ionic_permittivity": 30.2, "refractive_index": 2.18, "principal_refractive_indices": [2.068, 2.228, 2.228], "birefringence": 0.16, "reflectance_below_the_gap": 0.137, "electronic_polarisability_Å3_per_formula_unit": 14.4, "static_permittivity_tensor": [[47.4, 0, 0], [0, 47.4, 0], [0, 0, 9.93]], "electronic_permittivity_tensor": [[4.96, 0, 0], [0, 4.96, 0], [0, 0, 4.28]], "born_charges_e": [{"site": "Ba", "mean": 2.5, "tensor": [[2.65, 0, 0], [0, 2.65, 0], [0, 0, 2.19]]}, {"site": "N", "mean": -3.39, "tensor": [[-3.94, 0, 0], [0, -3.94, 0], [0, 0, -2.28]]}, {"site": "Cl", "mean": -1.61, "tensor": [[-1.36, 0, 0], [0, -1.36, 0], [0, 0, -2.11]]}], "infrared_active_frequencies_cm-1": [89, 153, 155, 369], "permittivity_that_each_adds": [18.6, 1.52, 9.71, 0.36], "other_optical_frequencies_cm-1": [68, 150], "highest_polar_longitudinal_frequency_cm-1": 421}, "structure": {"cell": {"a": 4.075, "c": 22.747}, "sites": [["Ba", "6c", 0, 0, 0.2686], ["N", "3a", 0, 0, 0], ["Cl", "3b", 0, 0, 0.5]], "relaxed_in": "r²SCAN+rVV10", "starting_structure": "a calculated one from the Materials Project"}, "ground_state": {"method": "r²SCAN+rVV10", "program": "dft", "energy_above_hull_meV_per_atom": 0, "magnetic_order": "none"}, "notes_on_the_results": {"notes": ["The least direct gap is only 1.17 eV in r²SCAN+rVV10, whose gaps are usually too narrow, so the electronic permittivity and the figures that grow with it may be too large. In our tests r²SCAN's ε∞ was 7% above measurement in GaAs, but 29% in Cu₂O, whose band edge has d states.", "Of the 30.2 that the ions add to the mean permittivity, 18.6 comes from the vibration at 89 cm⁻¹ (kinetic energy 72% Cl, 15% Ba and 13% N) and 9.71 from that at 155 cm⁻¹ (82% N and 17% Cl). The polar vibrations' mean frequency, weighted by what each adds and taken over inverse squares, is 104 cm⁻¹.", "The lowest optical vibration's kinetic energy is 100% Ba, and the highest one's 95% N.", "The structure's symmetry forbids piezoelectricity."]}, "run_times": {"this_property": ["r²SCAN+rVV10 finite-difference Γ-point phonons with their ground state, 2 runs (4 atoms): 15 s (256 k-points) and 23 s (864 k-points) on 16 vCPUs (AMD EPYC).", "r²SCAN DFPT permittivity and Born charges with their ground state (4 atoms, 256 k-points, further k-points of its own for the field's response): 24 s on 4 vCPUs (AMD EPYC).", "Together these used 12 vCPU-minutes."]}}